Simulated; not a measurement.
{"formula": "ZrMoP", "space_group": "P-62m", "property": "Bader charges", "method": {"name": "r²SCAN, with Bader's analysis of the density", "program": "our DFT code", "known_error": "In our tests on over 100 crystals, our DFT code's and VASP's mean charges of an element differed by 0.01 e in the median, and by about 0.3 e at most, in perchlorates, where our DFT code's match a calculation with all the electrons."}, "notes": ["Sites are numbered by element in the order of the structure's list, and are given only where an element's atoms differ by 0.05 e or more.", "A Bader charge is not an oxidation state: in a salt it's usually smaller, and in an alloy it also counts how the atoms share the space.", "Our own script averages the atoms' charges, and gives any maximum of the density on a bond between two like atoms of a non-metal or metalloid to those atoms.", "Electrons between the atoms, as in an electride, count as an atom's unless the density has a maximum there."], "structure": {"cell": {"a": 6.935, "c": 3.448}, "sites": [["Zr", "3f", 0.4035, 0, 0], ["Mo", "3g", 0.7485, 0, 0.5], ["P", "1a", 0, 0, 0], ["P", "2d", "1/3", "2/3", 0.5]], "relaxed_in": "r²SCAN", "starting_structure": "a calculated one from the Materials Project"}, "values": {"mean_charges_e": {"Zr": 1.53, "Mo": -0.02, "P": -1.52}, "charges_of_unlike_sites_e": {"P1": -1.34, "P2": -1.6}, "mean_basin_volumes_Å3": {"Zr": 13.1, "Mo": 16.9, "P": 17.8}}, "ground_state": {"method": "r²SCAN", "program": "our DFT code", "energy_above_hull_meV_per_atom": 0, "magnetic_order": "none"}, "run_times": {"this_property": ["Our DFT code, r²SCAN single point with Bader charges (9 atoms, 686 k-points): 29 s on 4 vCPUs (AMD EPYC)."]}}